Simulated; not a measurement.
{"formula": "Al4SnO7", "space_group": "Pmn2_1", "property": "orbital make-up of the electronic states", "method": {"name": "r²SCAN, with Löwdin's projections of the states", "program": "our DFT code", "known_error": "In our tests on 61 crystals, our DFT code and VASP agreed within 0.05 eV on a centre and 1 point on a share nine times in ten, but another choice of orbitals often changes a share by 10 to 60% of itself, and typically moves a centre by 0.1 eV, or by 0.3 for an early metal's d and 0.7 for a metal's p."}, "notes": ["Our DFT code projects the states on free atoms' orbitals, made orthogonal by Löwdin's method, and our own script averages over energy, so counts and shares are approximate.", "A shell's centre is the mean energy of the middle 80% of its filled states, over all its element's atoms, and its marks are the means around their 10% and 90% points. Its count includes its share of the bonds, so a formally empty shell has one too.", "What a shell has below the lowest energy that is counted, as in the 2s bands of N, O and F, is left out, so its count can be short.", "Energies are from the valence-band top, and states are counted down to −12 eV, or −17 for Sn 5s. A shell may have gaps between its marks, so its centre is a mean and needn't be a level. Weight in a distant band can pull a mark far out, and the centre too.", "The shares of the highest filled and the lowest empty state are means over any states that are degenerate with them. Those within 0.3 eV can differ, since a flatter band nearby can outweigh that state.", "The rest of the states lies in shells that aren't named, such as most elements' outer s, or in no orbital, as between the atoms.", "These states are calculated without spin–orbit coupling, which would split Sn 5p.", "The remaining notes are on the crystal's structure and ground state.", "The gap in r²SCAN is typically 20 to 30% too narrow, by our tests."], "structure": {"cell": {"a": 12.64, "b": 5.177, "c": 4.966}, "sites": [["Al", "4b", 0.1207, 0.1699, 0], ["Al", "4b", 0.2443, 0.6732, 0.0139], ["Sn", "2a", 0, 0.6663, 0.3401], ["O", "2a", 0, 0.3104, 0.1005], ["O", "4b", 0.1237, 0.8375, 0.0835], ["O", "4b", 0.1479, 0.1957, 0.6646], ["O", "4b", 0.2199, 0.3643, 0.1676]], "relaxed_in": "r²SCAN", "starting_structure": "a calculated one from the Alexandria database"}, "values": {"filled_shells": {"Al 3p": {"electrons_per_atom": 0.7, "centre_eV": -4.12, "lower_mark_eV": -6.1, "upper_mark_eV": -1.8}, "Sn 5s": {"electrons_per_atom": 1.6, "centre_eV": -3.4, "lower_mark_eV": -6.8, "upper_mark_eV": -0.2}, "Sn 5p": {"electrons_per_atom": 1.0, "centre_eV": -2.65, "lower_mark_eV": -5.1, "upper_mark_eV": -0.2}, "O 2p": {"electrons_per_atom": 5.2, "centre_eV": -3.25, "lower_mark_eV": -5.9, "upper_mark_eV": -1.2}}, "shares_within_0.3_eV_of_the_valence_band_top_percent": {"O 2p": 52, "Sn 5s": 31, "Sn 5p": 13, "Al 3p": 2, "the rest": 3}, "shares_within_0.3_eV_of_the_conduction_band_bottom_percent": {"Sn 5p": 53, "Al 3p": 10, "O 2p": 8, "the rest": 28}, "shares_of_the_highest_filled_state_percent": {"O 2p": 56, "Sn 5s": 28, "Sn 5p": 13, "Al 3p": 1, "the rest": 2}, "shares_of_the_lowest_empty_state_percent": {"Sn 5p": 54, "Al 3p": 10, "O 2p": 7, "the rest": 30}}, "ground_state": {"method": "r²SCAN", "program": "our DFT code", "energy_above_hull_meV_per_atom": 110, "magnetic_order": "none"}, "run_times": {"this_property": ["Our DFT code, r²SCAN single point with density of states (24 atoms, 75 k-points, 605-point k-mesh for the density of states): 49 s on 16 vCPUs (AMD EPYC)."]}}